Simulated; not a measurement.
{"formula": "Ba2Cu3CmO6", "space_group": "P4/mmm", "property": "magnetic ground state among collinear orders", "method": {"name": "r²SCAN+U (U = 3 eV on Cu)", "program": "dft", "known_error": "It can choose the wrong order, or give one to a crystal that really has none, and on three antiferromagnets of divalent Cu in our tests, r²SCAN with a U made the strongest coupling 1.3 to 1.9 times the measured one."}, "notes": ["The moments are spins alone, and a site's is that within a sphere whose radius is about 0.4 of its atom's shortest bond.", "A label such as Cu2 counts that element's sites, in the structure's order.", "The values with spin–orbit coupling rest on a further run, with no atom moved and the spins started along c. All the others leave it out.", "Nearly all the compounds of Cm from which the hull is built are copies of like elements' compounds, so a missing competing phase is likelier than usual.", "In our tests on ten oxides and oxychlorides of divalent Cu, the gap in r²SCAN with a U missed measured ones by 0.4 eV on average, and was from 1.0 too narrow to 0.4 too wide.", "With spin–orbit coupling a gap in r²SCAN+U is usually too narrow, so it needn't be nearer the real one than the gap without."], "caution": "Some of these results are doubtful; see the notes after them.", "values": {"magnetic_order": "antiferromagnetic", "kind_of_order_is_decided_in_this_method": true, "net_moment_μB_per_formula_unit": 0.0, "site_moments_μB": {"Cu2": [0.59, -0.59], "Cm": [6.49, -6.49]}, "with_spin_orbit": {"sizes_of_spin_moments_μB": {"Cu": {"from": 0.0, "to": 0.58}, "Cm": 6.3}}, "without_it_on_the_same_k_points": {"sizes_of_spin_moments_μB": {"Cu": {"from": 0.0, "to": 0.59}, "Cm": 6.49}}, "list_of_orders": [{"order": "the ground state's order (spins opposed in half of the Cm–Cu2 pairs at 3.26 Å, all of the Cu2–Cu2 pairs at 3.49 Å, all at 3.90 Å and all at 8.39 Å)", "energy_meV_per_magnetic_atom": -101}, {"order": "spins opposed in half of the Cm–Cu2 pairs at 3.26 Å, all of the Cu2–Cu2 pairs at 3.49 Å, all at 3.90 Å and none at 8.39 Å", "energy_meV_per_magnetic_atom": -101}, {"order": "spins opposed in half of the Cm–Cu2 pairs at 3.26 Å, none of the Cu2–Cu2 pairs at 3.49 Å, all at 3.90 Å and none at 8.39 Å", "energy_meV_per_magnetic_atom": -99}, {"order": "spins opposed in all of the Cm–Cu2 pairs at 3.26 Å, none of the Cu2–Cu2 pairs at 3.49 Å, none at 3.90 Å and none at 8.39 Å", "energy_meV_per_magnetic_atom": 0}]}, "structure": {"cell": {"a": 3.891, "c": 11.904}, "sites": [["Ba", "2g", 0, 0, 0.1922], ["Cu", "1c", 0.5, 0.5, 0], ["Cu", "2h", 0.5, 0.5, 0.3549], ["Cm", "1b", 0, 0, 0.5], ["O", "2h", 0.5, 0.5, 0.1521], ["O", "4i", 0, 0.5, 0.3728]], "relaxed_in": "r²SCAN+U (U = 3 eV on Cu)", "starting_structure": "a calculated one, made by putting other elements into a structure from the Materials Project or the Crystallography Open Database, with its cell estimated from like compounds, by learned potentials and a fit to DFT's volumes"}, "ground_state": {"method": "r²SCAN+U", "program": "dft", "energy_above_hull_meV_per_atom": 0}, "notes_on_the_results": {"notes": ["By their coarse meshes of k-points, the list's energies can be several meV off.", "One compound that might be among its lowest competing phases, Ba₁₀Cu₁₅Cm₅O₃₃ (structure by analogy, space group P-1, with 63 atoms in its primitive cell), went uncalculated, so the energy above the hull may be too low.", "Spins are opposed in half of the Cm–Cu2 pairs at 3.25 Å and in all of the Cu2–Cu2 pairs at 3.45 Å. The pairs that O bridges at over 140° are Cu–O–Cu at 3.89 Å (168°), all opposed.", "This is the lowest state found from 12 collinear starts. The list's distances and energies, per magnetic atom, are from rougher runs with fewer k-points, on the structure relaxed from parallel spins. With the two compared states relaxed and with the full k-points, this state lies 105 meV per magnetic atom below the state that parallel spins led to. Some spins of a parallel start turned over by themselves, so there is no relaxed parallel state to compare with. One of the rougher runs did end with its spins parallel (0.2 μB on Cu), at +35 on the list's scale. The list leaves out further states, from −50 up. In the list, the state at 0 is a metal. The atoms that count as magnetic here are 2/3 of the Cu and all of the Cm.", "The electrons with a U may settle in several states, and this is the lowest that a search found in this cell.", "The ground state's band edges weren't searched for again with spin–orbit coupling, so its gap with that may be too wide."]}}